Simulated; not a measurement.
{"step": "CH* → C* + H*", "face": "tetragonal WSi₂(112)", "about": "Part of a network of reactions for the thermal atomic layer deposition of WSi2 on itself. The slab was cut from the crystal at rev-vdW-DF2's lattice (a = 3.226, c = 7.858 Å), and is 8.4 Å thick, with its lowest 57% of atoms held and Si outermost. In rev-vdW-DF2 it had the lowest surface energy of 19 endings of 9 low-index faces that aren't polar, each in its smallest cell, at chemical potentials midway between those of the film's equilibria with its two neighbouring solids. In rev-vdW-DF2's tests of this slab with Cl, CO and an adatom, a finer k-mesh than the energies' moved an energy of adsorption by up to 0.005 eV (0.3%), a wider cell (where the site was the same) by 0.04 eV (2.4%), and more held layers by 0.09 eV (5.5%), where the percentages are of those energies' mean size. Its outer atoms shift off their symmetric places, in patterns that lie within 0.02 eV a cell of one another. The film is taken to be this form of the crystal, though it may grow in another, or be amorphous.", "method": "Plane-wave PAW DFT in our DFT code. rev-vdW-DF2 made the structures and vibrations, from starts that learned potentials proposed, and r²SCAN+rVV10, optB88-vdW and RPBE are single points on those structures. optB88-vdW is close kin to rev-vdW-DF2, so their agreement shows little, and RPBE has no dispersion, so it binds large fragments too weakly. A star marks what is adsorbed. Each fragment is alone in its cell on a clean face, where a film that grows is crowded and rough. Energies are electronic, with no zero-point energy unless they say so. The slab is W24Si60, with its lowest 48 atoms held, in a cell of 1.24 nm² by 22.5 Å, with a dipole correction. Its k-mesh is 2×2 shifted for structures and 3×3 for energies, which are extrapolated from a Gaussian smearing of 0.2 eV. Each energy had a search for lower electronic states. rev-vdW-DF2's also tested for a magnet, and the other methods have spin only where it found one. Wavenumbers are with the slab held still, so by the reduced mass the stretch of a bond to one of its atoms is too low, by up to about half where that atom is much the lighter. Reactants and products are each at their lowest found, and apart, from runs that aren't among those timed here. Atoms count as bonded within 1.22 times the sum of their covalent radii plus 0.1 Å, and hollows of different stacking aren't told apart.", "search": "The learned potential PET-MAD began 18 scans and 40 guesses with the bonds half made, and refined the lowest, which it also tried at 24 other places. Another learned potential climbed from 32 copies of the lowest tops. DFT tried 2 of the lowest paths, and a lower one may exist. Moves between sites and conformers are taken to be faster than the step. One calculator jumped between all these structures, which is the likely cause of any warning on its trajectory's energy.", "known_errors": ["Against 15 barriers of small molecules on Ru, Rh, Ir and NiAl, derived from measurements (three are those of functionals that match molecular beams, one of them RPBE), the mean absolute error was 0.41 eV (46% of the mean size) in rev-vdW-DF2, 0.50 (55%) in r²SCAN+rVV10, 0.35 (39%) in optB88-vdW and 0.16 (18%) in RPBE. On average rev-vdW-DF2 put the 7 from the gas 0.56 eV (77%) too low, the 5 splittings on the surface 0.29 eV (31%) too low and the 3 recombinations 0.28 eV (22%) too high. In rev-vdW-DF2, 29 differences between them of over 0.2 eV (0.87 on average) were 58% off, and 86% had the right sign. So rev-vdW-DF2 missed our pass mark (0.2 eV and 25%, with differences under 50% off and 85% right in sign). RPBE met it. Trends between faces are barely tested. No measured case had a halogen, a precursor or a large ligand, or was on Mo or a silicide.", "A random 162 steps were searched again on PET-MAD alone, about three times as hard and from another seed. In rev-vdW-DF2 its top was over 0.1 eV lower (about 14% of a typical barrier) in 24, and that much higher in 11. Only 10 of the lower ones were converged saddles that lead to the products, and those were at most 0.5 eV lower.", "As a test of the program alone, VASP made r²SCAN+rVV10 single points on the same structures for 1099 steps of smaller fragments without spin. Its barriers differed from our DFT code's by a mean 0.004 eV (0.6% of their mean size), and by at most 0.03."], "outcome": "The top is a saddle that was converged on DFT's forces, with a negative curvature along its mode. DFT relaxations from its two sides gave the structures before and after it. Those could stop at 0.05 eV/Å, so either may be a shelf and no true minimum.", "top_above_the_reactants_eV": {"rev-vdW-DF2": 1.89, "r²SCAN+rVV10": 2.04, "optB88-vdW": 1.91, "RPBE": 1.91, "range": "0.15 eV, 8% of their mean size (0.15 eV without RPBE)"}, "reaction_energy_eV": {"rev-vdW-DF2": 0.81, "r²SCAN+rVV10": 0.87, "optB88-vdW": 0.76, "RPBE": 0.8, "range": "0.11 eV, 14% of their mean size (0.11 eV without RPBE)", "signs": "agree"}, "rates": {"about": "By transition-state theory, at kT/h over the highest in free energy of the top and the two sides, with no tunnelling, diffusion or count of equivalent paths. Where two fragments meet, a constant is per site, and is to be multiplied by both coverages. The adsorbate's atoms vibrate harmonically on a rigid slab, with imaginary modes and those under 50 cm⁻¹ raised to that, which understates the entropy of what is loosely bound.", "°C": [200, 300, 400], "forward": {"rev-vdW-DF2_zero_point_change_to_the_top_eV": -0.17, "rev-vdW-DF2_prefactor_over_the_top_at_300_°C_per_s": "1.1e+13", "log10_rate_constant_per_s": {"rev-vdW-DF2": [-5.4, -2.1, 0.2], "r²SCAN+rVV10": [-7.0, -3.5, -1.0], "optB88-vdW": [-5.6, -2.3, 0.0], "RPBE": [-5.7, -2.3, 0.0], "range": [1.6, 1.4, 1.2], "range_without_RPBE": [1.6, 1.4, 1.2]}}, "backward": {"rev-vdW-DF2_zero_point_change_to_the_top_eV": -0.08, "rev-vdW-DF2_prefactor_over_the_top_at_300_°C_per_s": "9.7e+12", "log10_rate_constant_per_s": {"rev-vdW-DF2": [2.3, 4.2, 5.5], "r²SCAN+rVV10": [1.3, 3.4, 4.9], "optB88-vdW": [1.5, 3.6, 5.0], "RPBE": [1.9, 3.9, 5.3], "range": [1.0, 0.8, 0.6], "range_without_RPBE": [1.0, 0.8, 0.6]}}}, "in_rev-vdW-DF2": {"apart": {"CH*": "C to 2 Si and 1 W", "C*": "C to 2 Si and 1 W", "H*": "H to 1 Si"}, "along_the_path": {"before": {"eV_against_the_top_on_the_structures_mesh": -1.88, "parting_C1–H2_Å": 1.09, "bonded": "C to 2 Si and 1 W"}, "top": {"eV_against_the_top_on_the_structures_mesh": 0.0, "parting_C1–H2_Å": 1.84, "bonded": "C to 2 Si and 1 W; H to 1 Si and 1 W"}, "after": {"eV_against_the_top_on_the_structures_mesh": -1.09, "parting_C1–H2_Å": 3.57, "bonded": "C to 2 Si and 1 W; H to 1 Si"}}, "at_the_top": {"bonds_to_the_slab_Å": {"C1–Si(s)": [1.8, 1.82], "C1–W(s)": [2.17], "H2–Si(s)": [1.79], "H2–W(s)": [1.9]}, "bader_charge_e": -2.14, "bader_charges_e": {"C1": -1.93, "H2": -0.21}, "work_function_eV": {"clean": 4.63, "with_it": 4.67}, "d_band_centre_of_the_bonded_atoms_when_clean_eV": -0.31, "largest_move_of_a_slab_atom_Å": 0.44, "wavenumbers_cm-1": "773i 396 516 573 783 1263", "structure_Å": "C1 0.00 0.00 0.49; H2 -0.68 -1.71 0.61; W(s) -0.09 -1.40 -1.17; Si(s) -1.07 1.12 -0.42; Si(s) 1.79 0.12 0.17; Si(s) -1.76 -3.03 0.06"}}, "doubts": ["Some of these results are doubtful; see the notes after them."], "notes_on_the_results": {"doubts": ["CH* moves distant atoms of the slab by up to 0.43 Å, so its energy may include a change of the face itself.", "C* moves distant atoms of the slab by up to 0.41 Å, so its energy may include a change of the face itself."]}, "run_times": ["a search for a fragment's poses with the learned potential PET-MAD (86 atoms): 126 s on 16 vCPUs (AMD EPYC).", "a search for a step's saddles with the learned potential PET-MAD (86 atoms): 843 s on 16 vCPUs (AMD EPYC).", "rev-vdW-DF2 search for a saddle and its ends in our DFT code, with the learned potential PET-MAD choosing the steps (86 atoms): 693 s on 16 vCPUs (AMD EPYC).", "rev-vdW-DF2 relaxation of a slab in our DFT code (84 atoms): 26 s on 16 vCPUs (AMD EPYC).", "rev-vdW-DF2 single point on a slab in our DFT code, with a search for lower electronic states, 3 runs (84 to 86 atoms): 18 to 300 s each on 16 vCPUs (AMD EPYC).", "r²SCAN+rVV10 single point on a slab in our DFT code, with a search for lower electronic states, 2 runs (84 to 86 atoms): 68 to 99 s each on 16 vCPUs (AMD EPYC).", "optB88-vdW single point on a slab in our DFT code, with a search for lower electronic states, 2 runs (84 to 86 atoms): 23 to 42 s each on 16 vCPUs (AMD EPYC).", "RPBE single point on a slab in our DFT code, with a search for lower electronic states, 2 runs (84 to 86 atoms): 18 to 40 s each on 16 vCPUs (AMD EPYC).", "searches for saddles and their ends with a learned potential, and not DFT (86 atoms): 24 s on one shared H100.", "rev-vdW-DF2 force constants of an adsorbate by finite differences in our DFT code (86 atoms): 177 s on 16 vCPUs (AMD EPYC)."]}